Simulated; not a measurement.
{"material": "monolayer MoS₂ on Al(100)", "family": "contacts to monolayer semiconductors", "design": {"channel": "MoS2", "contact": "Al", "face": "(100)"}, "system": "monolayer MoS₂ on Al(100)", "channel": "MoS₂", "contact": "Al", "contact_structure": "fcc", "contact_face": "(100)", "method": "One unstrained sheet on a slab of the contact, relaxed in r²SCAN+rVV10 by our DFT code, with 0.1 eV of Gaussian smearing, from a structure that the learned potential PET-MAD had chosen and relaxed. The free sheet's HSE06 band edges, with spin–orbit shifts from r²SCAN in VASP, are placed by the electrostatic potential at the sheet's innermost atoms. The values are the cells' weighted mean.", "check_against_measurements": {"summary": "Against published spectra of 18 monolayers on clean conductors (such as those of Bruix et al.), hole barriers were 0.20 eV off (root mean square, and 0.64 at worst), and the change from one channel to another 0.13 eV off, while three monolayer transistors' electron barriers (Xing et al. and Liu et al.) were 0.16 to 0.63 eV under the calculated ones. The change from one contact to another is much less sure: in those spectra it was 0.23 eV off, no better than predicting no change (0.20), and in devices, mostly of thicker flakes that were calculated as one sheet, it was 0.34 eV off against 0.42, a gain that rests on one laboratory's series, with only 5 of 14 large calculated changes measured at half their size or more. One more measured contact gave no result, as its relaxation didn't settle. A later comparison, with one spectrum each of MoSSe, WSSe, PtTe₂, phosphorene, arsenene and PbI₂ (such as that of Sakano et al.), was worse: their hole barriers were 0.38 eV off (0.73 for phosphorene), and a change of channel 0.41 eV, against 0.73 for predicting none. Beyond those, only the dichalcogenides of Mo and W, PtSe₂, InSe and GaSe were compared. The other properties, the metallic compounds and most of the other contacts weren't.", "properties": {"electron barrier": {"bar": "missed, with an error of 0.23 eV in a change of contact in spectra, against 0.20 for predicting no change, though it met the bar in devices and, over all the spectra, for a change of channel", "least_change_taken_as_resolved": "0.45 eV"}, "hole barrier": {"bar": "missed, with an error of 0.23 eV in a change of contact in spectra, against 0.20 for predicting no change, though it met the bar in devices and, over all the spectra, for a change of channel", "least_change_taken_as_resolved": "0.45 eV"}}, "failed": {"a barrier's change between two contacts, against spectra": "an error in a change of 0.23 eV, against a bar of 0.40 and 0.20 for predicting no change, though it beat that against devices"}}, "limits": "This is an ideal, clean and static contact to an undoped sheet, unlike a metal that is evaporated straight onto one. The free sheet's edges are moved rigidly, which leaves out the contact's screening of the gap and the mixing of their states. Barriers read from transistors can be far lower. Only pure Fe, Co and Ni have spin, and no charge density wave is looked for. The sheet can shift one thin slab's work function by up to about 0.3 eV.", "definitions": "The electron barrier is the sheet's conduction edge less the Fermi level, and the hole barrier the Fermi level less its valence edge. The spacing is between the two facing planes of atoms. The work of separation parts the two without letting either relax.", "free_sheet": {"structure": "2H", "lattice_A": [3.172, 3.172], "ionisation_energy_eV": 6.305, "electron_affinity_eV": 4.228}, "values": {"electron_barrier_eV": 0.479, "hole_barrier_eV": 1.599, "work_function_of_slab_underside_eV": 4.399, "vacuum_level_change_on_adding_sheet_eV": 0.319, "rigid_work_of_separation_J_per_m2": 0.48, "spacing_between_outer_planes_A": 2.717}, "cells": [{"contact_thickness": "5 planes", "contact_strains": [0.0123, -0.0259], "area_A2": 78.44, "weight": 0.5, "values": {"electron_barrier_eV": 0.504, "hole_barrier_eV": 1.574, "work_function_of_slab_underside_eV": 4.442, "vacuum_level_change_on_adding_sheet_eV": 0.303, "rigid_work_of_separation_J_per_m2": 0.476, "spacing_between_outer_planes_A": 2.722}, "largest_force_eV_per_A": 0.032, "structure_from_learned_potential": {"cell_A": [[0.0, 5.495, 0.0], [-14.275, -2.747, 0.0], [0.0, 0.0, 28.07]], "symbols": ["Mo", "S", "S", "Mo", "S", "S", "Mo", "S", "S", "Mo", "S", "S", "Mo", "S", "S", "Mo", "S", "S", "Mo", "S", "S", "Mo", "S", "S", "Mo", "S", "S", "Al", "Al", "Al", "Al", "Al", "Al", "Al", "Al", "Al", "Al", "Al", "Al", "Al", "Al", "Al", "Al", "Al", "Al", "Al", "Al", "Al", "Al", "Al", "Al", "Al", "Al", "Al", "Al", "Al", "Al", "Al", "Al", "Al", "Al", "Al", "Al", "Al", "Al", "Al", "Al", "Al", "Al", "Al", "Al", "Al", "Al", "Al", "Al", "Al", "Al"], "positions_A": [[-21.973, 1.045, 19.495], [-21.975, 2.874, 21.066], [-21.979, 2.872, 17.939], [-18.8, 1.046, 19.494], [-18.803, 2.872, 21.069], [-18.803, 2.873, 17.94], [-20.387, 3.788, 19.498], [-20.386, 5.624, 21.064], [-20.379, 5.618, 17.94], [-15.628, 1.046, 19.495], [-15.628, 2.872, 21.07], [-15.625, 2.873, 17.942], [-17.215, 3.786, 19.501], [-17.214, 5.624, 21.065], [-17.211, 5.617, 17.942], [-12.456, 1.045, 19.494], [-12.454, 2.873, 21.068], [-12.449, 2.873, 17.94], [-14.042, 3.787, 19.501], [-14.042, 5.624, 21.065], [-14.045, 5.618, 17.941], [-9.284, 1.043, 19.495], [-9.282, 2.875, 21.065], [-9.274, 2.872, 17.939], [-10.87, 3.789, 19.497], [-10.872, 5.623, 21.065], [-10.876, 5.619, 17.94], [-0.016, 0.009, 15.113], [-2.848, 0.009, 15.108], [-5.678, 0.007, 15.128], [-8.515, 0.006, 15.164], [-11.37, 0.007, 15.204], [0.029, 2.756, 15.229], [-2.86, 2.756, 15.232], [-5.744, 2.754, 15.215], [-8.612, 2.753, 15.18], [-11.458, 2.754, 15.141], [-12.848, 1.374, 13.144], [-1.428, 4.121, 13.144], [-4.283, 4.121, 13.144], [-7.138, -1.374, 13.144], [-9.993, -1.374, 13.144], [-12.848, -1.374, 13.144], [-1.428, 1.374, 13.144], [-4.283, 1.374, 13.144], [-7.138, 1.374, 13.144], [-9.993, 1.374, 13.144], [-11.42, 0.0, 11.1], [0.0, 2.747, 11.1], [-2.855, 2.747, 11.1], [-5.71, 2.747, 11.1], [-8.565, 2.747, 11.1], [-11.42, 2.747, 11.1], [0.0, 0.0, 11.1], [-2.855, 0.0, 11.1], [-5.71, 0.0, 11.1], [-8.565, 0.0, 11.1], [-9.993, -1.374, 9.044], [-12.848, -1.374, 9.044], [-1.428, 1.374, 9.044], [-4.283, 1.374, 9.044], [-7.138, 1.374, 9.044], [-9.993, 1.374, 9.044], [-12.848, 1.374, 9.044], [-1.428, 4.121, 9.044], [-4.283, 4.121, 9.044], [-7.138, -1.374, 9.044], [-8.565, 2.747, 7.0], [-11.42, 2.747, 7.0], [0.0, 0.0, 7.0], [-2.855, 0.0, 7.0], [-5.71, 0.0, 7.0], [-8.565, 0.0, 7.0], [-11.42, 0.0, 7.0], [0.0, 2.747, 7.0], [-2.855, 2.747, 7.0], [-5.71, 2.747, 7.0]]}, "structure_after_dft": {"cell_A": [[0.0, 5.495, 0.0], [-14.275, -2.747, 0.0], [0.0, 0.0, 28.07]], "symbols": ["Mo", "S", "S", "Mo", "S", "S", "Mo", "S", "S", "Mo", "S", "S", "Mo", "S", "S", "Mo", "S", "S", "Mo", "S", "S", "Mo", "S", "S", "Mo", "S", "S", "Al", "Al", "Al", "Al", "Al", "Al", "Al", "Al", "Al", "Al", "Al", "Al", "Al", "Al", "Al", "Al", "Al", "Al", "Al", "Al", "Al", "Al", "Al", "Al", "Al", "Al", "Al", "Al", "Al", "Al", "Al", "Al", "Al", "Al", "Al", "Al", "Al", "Al", "Al", "Al", "Al", "Al", "Al", "Al", "Al", "Al", "Al", "Al", "Al", "Al"], "positions_A": [[-21.971, 0.97, 19.471], [-21.974, 2.802, 21.03], [-21.98, 2.8, 17.898], [-18.799, 0.972, 19.471], [-18.801, 2.802, 21.034], [-18.804, 2.802, 17.902], [-20.385, 3.718, 19.477], [-20.384, 5.552, 21.03], [-20.378, 5.544, 17.899], [-15.626, 0.973, 19.471], [-15.625, 2.802, 21.035], [-15.625, 2.802, 17.903], [-17.212, 3.718, 19.481], [-17.212, 5.553, 21.031], [-17.211, 5.544, 17.902], [-12.454, 0.972, 19.471], [-12.45, 2.802, 21.032], [-12.447, 2.801, 17.9], [-14.039, 3.718, 19.48], [-14.04, 5.553, 21.031], [-14.044, 5.544, 17.902], [-9.282, 0.971, 19.472], [-9.279, 2.802, 21.03], [-9.273, 2.798, 17.897], [-10.867, 3.717, 19.474], [-10.869, 5.55, 21.029], [-10.876, 5.545, 17.898], [-0.035, 0.004, 15.123], [-2.841, 0.005, 15.114], [-5.651, 0.004, 15.141], [-8.476, 0.004, 15.181], [-11.334, 0.004, 15.212], [0.046, 2.752, 15.22], [-2.872, 2.752, 15.22], [-5.781, 2.75, 15.216], [-8.657, 2.751, 15.198], [-11.496, 2.751, 15.158], [-12.848, 1.374, 13.155], [-1.428, 4.121, 13.155], [-4.283, 4.121, 13.155], [-7.138, -1.374, 13.155], [-9.993, -1.374, 13.155], [-12.848, -1.374, 13.155], [-1.428, 1.374, 13.155], [-4.283, 1.374, 13.155], [-7.138, 1.374, 13.155], [-9.993, 1.374, 13.155], [-11.42, 0.0, 11.111], [0.0, 2.747, 11.111], [-2.855, 2.747, 11.111], [-5.71, 2.747, 11.111], [-8.565, 2.747, 11.111], [-11.42, 2.747, 11.111], [0.0, 0.0, 11.111], [-2.855, 0.0, 11.111], [-5.71, 0.0, 11.111], [-8.565, 0.0, 11.111], [-9.993, -1.374, 9.07], [-12.848, -1.374, 9.07], [-1.428, 1.374, 9.07], [-4.283, 1.374, 9.07], [-7.138, 1.374, 9.07], [-9.993, 1.374, 9.07], [-12.848, 1.374, 9.07], [-1.428, 4.121, 9.07], [-4.283, 4.121, 9.07], [-7.138, -1.374, 9.07], [-8.565, 2.747, 7.043], [-11.42, 2.747, 7.043], [0.0, 0.0, 7.043], [-2.855, 0.0, 7.043], [-5.71, 0.0, 7.043], [-8.565, 0.0, 7.043], [-11.42, 0.0, 7.043], [0.0, 2.747, 7.043], [-2.855, 2.747, 7.043], [-5.71, 2.747, 7.043]]}}, {"contact_thickness": "6 planes", "contact_strains": [0.0123, -0.0259], "area_A2": 78.44, "weight": 0.5, "values": {"electron_barrier_eV": 0.454, "hole_barrier_eV": 1.624, "work_function_of_slab_underside_eV": 4.356, "vacuum_level_change_on_adding_sheet_eV": 0.335, "rigid_work_of_separation_J_per_m2": 0.485, "spacing_between_outer_planes_A": 2.712}, "largest_force_eV_per_A": 0.036, "structure_from_learned_potential": {"cell_A": [[0.0, 5.495, 0.0], [-14.275, -2.747, 0.0], [0.0, 0.0, 30.089]], "symbols": ["Mo", "S", "S", "Mo", "S", "S", "Mo", "S", "S", "Mo", "S", "S", "Mo", "S", "S", "Mo", "S", "S", "Mo", "S", "S", "Mo", "S", "S", "Mo", "S", "S", "Al", "Al", "Al", "Al", "Al", "Al", "Al", "Al", "Al", "Al", "Al", "Al", "Al", "Al", "Al", "Al", "Al", "Al", "Al", "Al", "Al", "Al", "Al", "Al", "Al", "Al", "Al", "Al", "Al", "Al", "Al", "Al", "Al", "Al", "Al", "Al", "Al", "Al", "Al", "Al", "Al", "Al", "Al", "Al", "Al", "Al", "Al", "Al", "Al", "Al", "Al", "Al", "Al", "Al", "Al", "Al", "Al", "Al", "Al", "Al"], "positions_A": [[-18.241, 3.792, 21.513], [-18.239, 5.619, 23.088], [-18.235, 5.62, 19.961], [-15.068, 3.79, 21.515], [-15.066, 5.62, 23.085], [-15.06, 5.619, 19.96], [-16.654, 6.535, 21.517], [-16.656, 8.37, 23.084], [-16.661, 8.365, 19.96], [-11.896, 3.787, 21.517], [-11.895, 5.622, 23.084], [-11.888, 5.618, 19.96], [-13.482, 6.538, 21.515], [-13.485, 8.368, 23.085], [-13.489, 8.366, 19.959], [-8.724, 3.786, 21.521], [-8.724, 5.624, 23.084], [-8.719, 5.617, 19.961], [-10.309, 6.54, 21.514], [-10.312, 8.366, 23.087], [-10.313, 8.367, 19.96], [-5.551, 3.786, 21.521], [-5.552, 5.624, 23.085], [-5.553, 5.616, 19.961], [-7.137, 6.54, 21.514], [-7.138, 8.366, 23.089], [-7.136, 8.367, 19.962], [0.052, 0.004, 17.183], [-2.808, 0.006, 17.224], [-5.688, 0.009, 17.244], [-8.578, 0.009, 17.243], [-11.459, 0.005, 17.221], [-0.046, 2.75, 17.18], [-2.887, 2.753, 17.144], [-5.72, 2.756, 17.119], [-8.552, 2.756, 17.119], [-11.384, 2.753, 17.145], [-12.848, 1.374, 15.154], [-1.428, 4.121, 15.154], [-4.283, 4.121, 15.154], [-7.138, -1.374, 15.154], [-9.993, -1.374, 15.154], [-12.848, -1.374, 15.154], [-1.428, 1.374, 15.154], [-4.283, 1.374, 15.154], [-7.138, 1.374, 15.154], [-9.993, 1.374, 15.154], [-11.42, 0.0, 13.126], [0.0, 2.747, 13.126], [-2.855, 2.747, 13.126], [-5.71, 2.747, 13.126], [-8.565, 2.747, 13.126], [-11.42, 2.747, 13.126], [0.0, 0.0, 13.126], [-2.855, 0.0, 13.126], [-5.71, 0.0, 13.126], [-8.565, 0.0, 13.126], [-9.993, -1.374, 11.081], [-12.848, -1.374, 11.081], [-1.428, 1.374, 11.081], [-4.283, 1.374, 11.081], [-7.138, 1.374, 11.081], [-9.993, 1.374, 11.081], [-12.848, 1.374, 11.081], [-1.428, 4.121, 11.081], [-4.283, 4.121, 11.081], [-7.138, -1.374, 11.081], [-8.565, 2.747, 9.044], [-11.42, 2.747, 9.044], [0.0, 0.0, 9.044], [-2.855, 0.0, 9.044], [-5.71, 0.0, 9.044], [-8.565, 0.0, 9.044], [-11.42, 0.0, 9.044], [0.0, 2.747, 9.044], [-2.855, 2.747, 9.044], [-5.71, 2.747, 9.044], [-7.138, 1.374, 7.0], [-9.993, 1.374, 7.0], [-12.848, 1.374, 7.0], [-1.428, 4.121, 7.0], [-4.283, 4.121, 7.0], [-7.138, -1.374, 7.0], [-9.993, -1.374, 7.0], [-12.848, -1.374, 7.0], [-1.428, 1.374, 7.0], [-4.283, 1.374, 7.0]]}, "structure_after_dft": {"cell_A": [[0.0, 5.495, 0.0], [-14.275, -2.747, 0.0], [0.0, 0.0, 30.089]], "symbols": ["Mo", "S", "S", "Mo", "S", "S", "Mo", "S", "S", "Mo", "S", "S", "Mo", "S", "S", "Mo", "S", "S", "Mo", "S", "S", "Mo", "S", "S", "Mo", "S", "S", "Al", "Al", "Al", "Al", "Al", "Al", "Al", "Al", "Al", "Al", "Al", "Al", "Al", "Al", "Al", "Al", "Al", "Al", "Al", "Al", "Al", "Al", "Al", "Al", "Al", "Al", "Al", "Al", "Al", "Al", "Al", "Al", "Al", "Al", "Al", "Al", "Al", "Al", "Al", "Al", "Al", "Al", "Al", "Al", "Al", "Al", "Al", "Al", "Al", "Al", "Al", "Al", "Al", "Al", "Al", "Al", "Al", "Al", "Al", "Al"], "positions_A": [[-18.238, 3.698, 21.474], [-18.235, 5.528, 23.036], [-18.232, 5.527, 19.905], [-15.067, 3.697, 21.475], [-15.063, 5.528, 23.033], [-15.056, 5.525, 19.901], [-16.65, 6.444, 21.478], [-16.653, 8.277, 23.032], [-16.66, 8.271, 19.902], [-11.895, 3.697, 21.479], [-11.892, 5.53, 23.033], [-11.886, 5.524, 19.902], [-13.479, 6.444, 21.475], [-13.483, 8.276, 23.033], [-13.49, 8.272, 19.902], [-8.722, 3.697, 21.483], [-8.721, 5.531, 23.034], [-8.719, 5.523, 19.905], [-10.307, 6.445, 21.475], [-10.31, 8.276, 23.036], [-10.314, 8.274, 19.905], [-5.548, 3.697, 21.482], [-5.549, 5.531, 23.034], [-5.552, 5.523, 19.905], [-7.135, 6.446, 21.476], [-7.135, 8.276, 23.038], [-7.136, 8.275, 19.908], [0.096, 0.002, 17.204], [-2.772, 0.001, 17.232], [-5.677, 0.003, 17.238], [-8.599, 0.004, 17.238], [-11.505, 0.003, 17.234], [-0.096, 2.752, 17.207], [-2.927, 2.751, 17.16], [-5.736, 2.752, 17.124], [-8.539, 2.751, 17.124], [-11.349, 2.749, 17.159], [-12.848, 1.374, 15.162], [-1.428, 4.121, 15.162], [-4.283, 4.121, 15.162], [-7.138, -1.374, 15.162], [-9.993, -1.374, 15.162], [-12.848, -1.374, 15.162], [-1.428, 1.374, 15.162], [-4.283, 1.374, 15.162], [-7.138, 1.374, 15.162], [-9.993, 1.374, 15.162], [-11.42, 0.0, 13.129], [0.0, 2.747, 13.129], [-2.855, 2.747, 13.129], [-5.71, 2.747, 13.129], [-8.565, 2.747, 13.129], [-11.42, 2.747, 13.129], [0.0, 0.0, 13.129], [-2.855, 0.0, 13.129], [-5.71, 0.0, 13.129], [-8.565, 0.0, 13.129], [-9.993, -1.374, 11.114], [-12.848, -1.374, 11.114], [-1.428, 1.374, 11.114], [-4.283, 1.374, 11.114], [-7.138, 1.374, 11.114], [-9.993, 1.374, 11.114], [-12.848, 1.374, 11.114], [-1.428, 4.121, 11.114], [-4.283, 4.121, 11.114], [-7.138, -1.374, 11.114], [-8.565, 2.747, 9.085], [-11.42, 2.747, 9.085], [0.0, 0.0, 9.085], [-2.855, 0.0, 9.085], [-5.71, 0.0, 9.085], [-8.565, 0.0, 9.085], [-11.42, 0.0, 9.085], [0.0, 2.747, 9.085], [-2.855, 2.747, 9.085], [-5.71, 2.747, 9.085], [-7.138, 1.374, 7.056], [-9.993, 1.374, 7.056], [-12.848, 1.374, 7.056], [-1.428, 4.121, 7.056], [-4.283, 4.121, 7.056], [-7.138, -1.374, 7.056], [-9.993, -1.374, 7.056], [-12.848, -1.374, 7.056], [-1.428, 1.374, 7.056], [-4.283, 1.374, 7.056]]}}], "run_times": ["starting structure from the learned potential PET-MAD, 2 runs (77 to 87 atoms): 49 to 52 s each on 16 vCPUs (AMD EPYC).", "r²SCAN+rVV10 relaxation in our DFT code, 2 runs (77 to 87 atoms): 296 to 298 s each on 16 vCPUs (AMD EPYC, Intel Xeon).", "r²SCAN+rVV10 single point in our DFT code, 2 runs (77 to 87 atoms): 53 to 137 s each on 60 vCPUs (AMD EPYC).", "r²SCAN+rVV10 single points on the whole and its two parts in our DFT code, 2 runs (77 to 87 atoms): 71 to 93 s each on 16 vCPUs (AMD EPYC)."]}